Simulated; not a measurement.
{"formula": "YPSe", "space_group": "Pnma", "property": "relaxed structure and formation energy", "method": {"name": "r²SCAN", "program": "dft", "known_error": "On compounds other than oxides and halides in our tests, it missed measured formation enthalpies by 0.06 eV per atom and volumes by 1.6% on average. Its competing phases and elements may have used any of our builds. Put on one zero, their energies agreed within 0.13 meV per atom in nine of ten, but about one magnetic run in fifty ended in another state."}, "notes": ["A learned potential took the relaxation's first steps, and DFT finished it. No distortion of lower symmetry was looked for, except any that an order of spins or orbitals brings, so the crystal may be unstable against one.", "The hull is built from a list of measured and predicted phases of these elements, in the same method. Most of those were relaxed by a learned potential and then loosely by DFT, which in a few left the potential's cell as it was.", "In our tests the cohesive energies of 22 transition metals missed by 0.4 eV per atom on average, and a compound carries its elements' errors in proportion.", "A label such as Y1 counts that element's sites, in the structure's order.", "The formation energy is relative to hcp Y (ferromagnetic in r²SCAN, unlike the real metal; the moments lower that metal by about 40 meV per Y atom), black P (measured enthalpies usually start from red P or else from white P, which lies higher) and trigonal Se."], "caution": "Some of these results are doubtful; see the notes after them.", "structure": {"cell": {"a": 5.524, "b": 5.467, "c": 17.249}, "sites": [["Y", "4c", 0.0117, 0.25, 0.1417], ["Y", "4c", 0.4856, 0.25, 0.8685], ["P", "8d", 0.1988, 0.5426, 0.9969], ["Se", "4c", 0.0087, 0.25, 0.3164], ["Se", "4c", 0.487, 0.25, 0.6893]], "relaxed_in": "r²SCAN", "before_relaxation": {"source": "a calculated one from the Alexandria database", "space_group": "Pnma", "cell": {"a": 5.519, "b": 5.469, "c": 17.317}, "sites": [["Y", "4c", 0.0136, 0.25, 0.1402], ["Y", "4c", 0.4845, 0.25, 0.8688], ["P", "8d", 0.2013, 0.541, 0.9972], ["Se", "4c", 0.0108, 0.25, 0.3154], ["Se", "4c", 0.486, 0.25, 0.6899]]}}, "values": {"formation_energy_eV_per_atom": -1.655, "energy_above_hull_meV_per_atom": 0, "cohesive_energy_eV_per_atom": 5.0, "band_gap_eV": 0.51, "gap_is_direct": false, "least_direct_gap_eV": 0.63, "density_g_per_cm3": 5.07, "volume_Å3_per_atom": 21.7, "magnetic_order": "none", "dimensions_of_bonding": 3, "is_polar": false, "nearest_neighbours_Å": {"P–P": 2.25, "Y–Se": 2.84}, "neighbours": {"Y1": "5 Se at 2.84 to 3.01 Å and 4 P (2 at 2.89 and 2 at 3.14 Å)", "Y2": "5 Se at 2.88 to 3.09 Å and 4 P (2 at 3.12 and 2 at 3.16 Å)", "P": "2 P at 2.25 and 2.27 Å (102° apart) and 4 Y at 2.89 to 3.16 Å", "Se1": "5 Y at 2.84 to 3.01 Å", "Se2": "5 Y at 2.85 to 3.09 Å"}, "shortest_distances_of_other_pairs_Å": {"Y–Y": 3.88}, "lowest_mixture_of_other_formulas": [{"formula": "Y2Se3", "space_group": "Fddd", "share_of_atoms": 0.556, "formation_energy_eV_per_atom": -2.198, "structure_is_from": "the Materials Project"}, {"formula": "YP5", "space_group": "P2_1/m", "share_of_atoms": 0.333, "formation_energy_eV_per_atom": -0.655, "structure_is_from": "the Materials Project"}, {"formula": "YP", "space_group": "Fm-3m", "share_of_atoms": 0.111, "formation_energy_eV_per_atom": -1.872, "structure_is_from": "the Materials Project"}], "energy_above_that_mixture_meV_per_atom": -7}, "notes_on_the_results": {"notes": ["With a gap as narrow as this crystal's, r²SCAN can put the wrong valley lowest, as it does in Ge.", "Through its 4 P and 5 Se, each Y shares faces with 4 Y, edges with 8 Y, and corners with 4 Y.", "Learned potentials relaxed some other structures of this formula and put them higher, and DFT didn't calculate them, so one may still be lower.", "The relaxed crystal is itself among the listed phases, one built by analogy with a form of YPS.", "No moments survive from a start with parallel spins.", "The band gap is indirect, from a point near k = (0.29, 0.02, 0.05) to the zone-boundary point k = (0.5, 0, 0). At their nearest, the two edges' k-points lie 0.24 Å⁻¹ apart. The least direct gap lies at a point near k = (0.48, 0.02, 0.06). Here k is in the reciprocal axes of the conventional cell.", "At its size, the gap in r²SCAN is typically 20 to 40% too narrow, by our tests, and can be under half the real one."]}, "run_times": {"relaxation_and_ground_state": ["The learned potential PET-MAD, first guess at the structure, which DFT may not use (24 atoms): 14 s on 4 vCPUs (AMD EPYC).", "r²SCAN single point (24 atoms, 18 k-points, spin-polarised): 34 s on 4 vCPUs (AMD EPYC).", "r²SCAN single point, 2 runs (24 atoms): 13 s (100 k-points) and 17 s (96 k-points) on 16 vCPUs (AMD EPYC).", "r²SCAN relaxation (24 atoms, 40 k-points, 6 steps): 21 s on 16 vCPUs (AMD EPYC).", "r²SCAN single point with band energies, 3 runs (24 atoms, 50 k-points): from 14 s (bands at 23 k-points) to 44 s (bands at 91 k-points) on 16 vCPUs (AMD EPYC), summing to 83 s.", "Together these used 39 vCPU-minutes."]}}